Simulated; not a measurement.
{"series": "Ge on Ti's site in different crystals", "what_changes": "the host, in order of its band gap", "about": "These values are gathered from the members' own records, and the series may have further members that aren't given here. A pair of members is compared in the methods that have both. The methods disagree on it if two put it in opposite orders, each by more than any stated margin, and it's otherwise too close to tell if one is within that margin. Signs are counted likewise. A percentage is null where the mean size is within the margin. Agreement between methods doesn't show that they're right.", "quantities": [{"quantity": "the donor level, at which it stops being positive, in eV below the conduction-band bottom", "methods_and_checks": ["Each member is one guest atom in a supercell at one k-point, corrected for the cell's size, and usually by a larger cell in r²SCAN, which in narrow gaps has four. With VASP its structures were searched for in PBEsol and relaxed in r²SCAN, with rVV10 where that is named. The hybrids HSE06 and DD-RSH-CAM, in our DFT code, start mainly from those and from each other's, and r²SCAN's levels are set against HSE06's band edges, so the three aren't independent. Spin–orbit coupling is left out. Where an element has several sites, members may be on different ones. A value that isn't settled is left out, and the members' own records have further doubts. On 104 measured levels r²SCAN was 14% of the gap off on average, which passed our mark. It missed on 3d metals on a site and in Ge. On 105 measured levels HSE06 was 13% of the gap off on average, which passed our mark. It missed on 3d metals on a site, on interstitials and in Ge. On 98 measured levels DD-RSH-CAM was 16% of the gap off on average, which passed our mark. It missed on 3d metals on a site, on interstitials, in Ge, on single acceptors, on interstitial hydrogen and on 3d metals. The tests of the method as it's run here weren't blind: the calculation, and our rules for which values count, were refined after results on those cases had been seen, though nothing was fitted to them. In earlier blind tests against measurement, all three passed our mark on hydrogen and missed it on single donors, and r²SCAN passed it on 3d metals and missed it on single acceptors. A level in the gap is never negative, so the tally of signs says nothing here."], "members": [{"member": "PbTiO3 (P4mm)", "note": "None is counted, though there may be one, in r²SCAN. It isn't settled in HSE06 and DD-RSH-CAM."}, {"member": "TiO2 (P4_2/mnm)", "note": "It is (+2/0) in DD-RSH-CAM. None is counted, though there may be one, in r²SCAN and HSE06.", "DD-RSH-CAM": 3.22}, {"member": "BaTiO3 (P4mm)", "note": "It rests on a trapped carrier's orbital in r²SCAN. It isn't settled in DD-RSH-CAM. The host is probably unstable at 0 K.", "r²SCAN": 2.83, "HSE06": 2.84}, {"member": "SrTiO3 (Pm-3m)", "note": "None is counted, though there may be one, in each method. The host is probably unstable at 0 K."}, {"member": "TiO2 (I4_1/amd)", "note": "It rests on a trapped carrier's orbital in r²SCAN. It isn't settled in HSE06.", "r²SCAN": 3.1, "DD-RSH-CAM": 3.25}, {"member": "BaTiO3 (R3m)", "note": "It rests on a trapped carrier's orbital in r²SCAN. It isn't settled in HSE06 and DD-RSH-CAM.", "r²SCAN": 3.36}, {"member": "Pb2ZrTiO6 (R3m)", "note": "None is counted, though there may be one, in r²SCAN. It isn't settled in HSE06 and DD-RSH-CAM."}]}, {"quantity": "formation energy from the elements at 0 K, with the Fermi level in mid-gap, in eV", "methods_and_checks": ["The guest comes from its element at 0 K, and any atom that it replaces returns to its own, so no compound limits their chemical potentials. The Fermi level is in the middle of HSE06's gap, and each method has its own lowest charge there. The elements have r²SCAN's structures and magnetic orders in each method, but for weak moments and moves worth under 0.05 eV, and any change that r²SCAN found in a larger supercell is added in each. Unless it's noted otherwise, the r²SCAN and rev-vdW-DF2 values are VASP's, shifted by our DFT code's difference from it on single points in r²SCAN. The HSE06 value comes from the same code and supercells as its levels, with no dispersion forces. The rev-vdW-DF2 value comes from single points in VASP on r²SCAN's structures and spins, at each charge within 0.5 eV of the lowest in r²SCAN. HSE06's and rev-vdW-DF2's formation energies haven't been checked against measurements."], "members": [{"member": "PbTiO3 (P4mm)", "note": "HSE06's value rests on elemental Ti, and a hybrid is poorly suited to a metal with partly filled d bands.", "r²SCAN": 5.03, "HSE06": 5.07, "rev-vdW-DF2": 4.83}, {"member": "TiO2 (P4_2/mnm)", "note": "HSE06's value rests on elemental Ti, and a hybrid is poorly suited to a metal with partly filled d bands.", "r²SCAN": 4.7, "HSE06": 4.71, "rev-vdW-DF2": 4.55}, {"member": "BaTiO3 (P4mm)", "note": "HSE06's value rests on elemental Ti, and a hybrid is poorly suited to a metal with partly filled d bands. The host is probably unstable at 0 K.", "r²SCAN": 5.29, "HSE06": 5.32, "rev-vdW-DF2": 5.05}, {"member": "SrTiO3 (Pm-3m)", "note": "HSE06's value rests on elemental Ti, and a hybrid is poorly suited to a metal with partly filled d bands. The host is probably unstable at 0 K.", "r²SCAN": 4.79, "HSE06": 4.86, "rev-vdW-DF2": 4.66}, {"member": "TiO2 (I4_1/amd)", "note": "HSE06's value rests on elemental Ti, and a hybrid is poorly suited to a metal with partly filled d bands.", "r²SCAN": 4.88, "HSE06": 4.91, "rev-vdW-DF2": 4.75}, {"member": "BaTiO3 (R3m)", "note": "HSE06's value rests on elemental Ti, and a hybrid is poorly suited to a metal with partly filled d bands.", "r²SCAN": 5.36, "HSE06": 5.4, "rev-vdW-DF2": 5.1}, {"member": "Pb2ZrTiO6 (R3m)", "note": "HSE06's value rests on elemental Ti, and a hybrid is poorly suited to a metal with partly filled d bands.", "r²SCAN": 4.88, "HSE06": 4.97, "rev-vdW-DF2": 4.63}], "agreement": {"margin": 0.1, "all methods": {"on_each_member's_sign": {"agree": 7, "disagree": 0}, "on_each_pair's_order": {"agree": 13, "disagree": 0, "too_close_to_tell": 8}}, "HSE06 against r²SCAN": {"on_each_member's_sign": {"agree": 7, "disagree": 0}, "on_each_pair's_order": {"agree": 15, "disagree": 0, "too_close_to_tell": 6}, "mean_difference": 0.0443, "mean_absolute_difference_as_percent_of_the_mean_size": 0.9, "mean_absolute_difference_in_changes_between_members_as_percent_of_their_mean_size": 10.5}, "rev-vdW-DF2 against r²SCAN": {"on_each_member's_sign": {"agree": 7, "disagree": 0}, "on_each_pair's_order": {"agree": 14, "disagree": 0, "too_close_to_tell": 7}, "mean_difference": -0.194, "mean_absolute_difference_as_percent_of_the_mean_size": 3.9, "mean_absolute_difference_in_changes_between_members_as_percent_of_their_mean_size": 23.0}}}]}